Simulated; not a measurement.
{"formula": "SrPd2Si2", "space_group": "Fddd", "property": "orbital make-up of the electronic states", "method": {"name": "r²SCAN, with Löwdin's projections of the states", "program": "our DFT code", "known_error": "In our tests on 61 crystals, our DFT code and VASP agreed within 0.05 eV on a centre and 1 point on a share nine times in ten, but another choice of orbitals often changes a share by 10 to 60% of itself, and typically moves a centre by 0.1 eV, or by 0.3 for an early metal's d and 0.7 for a metal's p."}, "notes": ["Our DFT code projects the states on free atoms' orbitals, made orthogonal by Löwdin's method, and our own script averages over energy, so counts and shares are approximate.", "A shell's centre is the mean energy of the middle 80% of its filled states, over all its element's atoms, and its marks are the means around their 10% and 90% points. Its count includes its share of the bonds, so a formally empty shell has one too.", "Energies are from the Fermi level, and states are counted down to −12 eV, or −17 for Si 3p. A shell may have gaps between its marks, so its centre is a mean and needn't be a level. Weight in a distant band can pull a mark far out, and the centre too.", "Densities of states are of both spins, and are converged to about 5%, except beside narrow peaks and in dips. Those at the Fermi level are averaged over about 0.1 eV, so beside a steep edge they take in its tail.", "The rest of the states lies in shells that aren't named, such as most elements' outer s, or in no orbital, as between the atoms. Most metals' empty p shells aren't projected on, so their neighbours' counts and shares take in part of that weight.", "The empty d shell of Sr is projected on for the shares, and not for the counts.", "The d shell of Sr is wide enough to take in part of the neighbours' states, so its weight at the Fermi level can be too high."], "caution": "The crystal's structure or ground state is in some doubt; see the notes after the results.", "values": {"filled_shells": {"Pd 4d": {"electrons_per_atom": 9.3, "centre_eV": -4.14, "lower_mark_eV": -5.9, "upper_mark_eV": -2.5}, "Si 3p": {"electrons_per_atom": 3.0, "centre_eV": -3.2, "lower_mark_eV": -5.9, "upper_mark_eV": -0.5}}, "states_at_the_fermi_level_per_eV_per_atom": 0.5, "mean_states_per_eV_per_atom_in_ranges_from_the_fermi_level": {"−1.5 to 0 eV": 0.49, "−0.3 to 0 eV": 0.46, "0 to 0.3 eV": 0.54, "0 to 1.5 eV": 0.4}, "shares_at_the_fermi_level_percent": {"Si 3p": 44, "Pd 4d": 23, "Sr 4d": 21, "the rest": 12}, "states_at_the_fermi_level_per_eV_per_atom_of_its_element": {"Sr 4d": 0.53, "Pd 4d": 0.29, "Si 3p": 0.55}}, "structure": {"origin_choice": 2, "cell": {"a": 5.836, "b": 10.42, "c": 13.032}, "sites": [["Sr", "8a", 0.125, 0.125, 0.125], ["Pd", "16g", 0.125, 0.125, 0.5148], ["Si", "16f", 0.125, 0.4373, 0.125]], "relaxed_in": "r²SCAN", "starting_structure": "a calculated one from the Alexandria database"}, "ground_state": {"method": "r²SCAN", "program": "our DFT code", "energy_above_hull_meV_per_atom": 74, "magnetic_order": "none"}, "notes_on_the_results": {"notes": ["Within 1.5 eV of the Fermi level the density of states, per eV and atom and averaged over about 0.1 eV, is highest (0.60) at −0.40 eV. It stays above half of that from −1.63 to +0.97 eV, which reaches beyond those 1.5 eV. Within 1.5 eV of the Fermi level it is lowest (0.25) at the upper end of that range.", "The remaining notes are on the crystal's structure and ground state.", "The crystal lies 74 meV per atom above another structure of this formula, one from the Materials Project in space group I4/mmm."]}, "run_times": {"this_property": ["Our DFT code, r²SCAN single point with density of states, 2 runs (10 atoms, 8×8×8 k-mesh, 14×14×14 k-mesh for the density of states): 65 to 68 s each on 16 vCPUs (Intel Xeon).", "Of these, the runs added for the analysis of the shells (methods run: r²SCAN) used 18 vCPU-minutes.", "Of these, the runs added for the analysis of the Fermi level (methods run: r²SCAN) used 17 vCPU-minutes.", "A calculation may also rest on runs that weren't added for it."]}}